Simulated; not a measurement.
{"series": "Wet etching by acetic acid, with 3 further water molecules: Si(OH)₃ bound to N", "what_changes": "the group that leaves", "about": "These values are gathered from the members' own records, and the series may have further members that aren't given here. A pair of members is compared in the methods that have both. The methods disagree on it if two put it in opposite orders, each by more than any stated margin, and it's otherwise too close to tell if one is within that margin. Signs are counted likewise. A percentage is null where the mean size is within the margin. Agreement between methods doesn't show that they're right.", "quantities": [{"quantity": "the free-energy barrier at 25 °C, in kJ/mol, as the largest rise from the separate reactants, their complex or an intermediate", "methods_and_checks": ["Each cluster is a free molecule, whose name gives the bond that breaks after a dash, or as atoms 1 and 2 of its SMILES, and one step's rate isn't a film's etch rate. The functionals' values are def2-TZVPD single points by PySCF 2.15.1, in SMD water unless another continuum is named, on B3LYP-D4's structures, which a learned potential proposed, and with B3LYP-D4's vibrations. Any CCSD(T) is Psi4 1.11's DLPNO, with MP2's correction to the basis limit and ωB97M-V's solvation. The separate reactants are the cluster alone, and the etchant with its waters, each at 1 mol/L but for water, which is pure. Every method's barrier is along the path whose top is the lowest found by ωB97M-V, though it may start from a minimum beside that path, and every method's highest free energy is on that same path, which needn't be the lowest by the other methods. These calculations missed their check against measurements. ωB97M-V's barriers are 13 kJ/mol (17%) off on average for molecules in water, and order 49 of 53 clearly different pairs rightly, but its differences are about as far off as the measured ones are large. Against films' etch rates it's 27 kJ/mol (30%) off for Si, Ge and their compounds, and 44 (54%) too low for metals' oxides. It orders only 24 of 35 clear pairs of films rightly, and wrongly makes nitride faster than silica in dilute HF, and Ge slower than Si in H₂O₂."], "members": [{"member": "Si(OH)₃–NH₂", "note": "Associative.", "ωB97M-V": 25.0, "PBE0-D3(BJ)": 32.4, "r²SCAN-D4": 29.4, "LC-ωPBE-D3(BJ)": 33.4, "ωB97M-V in C-PCM": 19.5}, {"member": "Si(OH)₃–NHSiH₃", "note": "Associative.", "ωB97M-V": 52.6, "PBE0-D3(BJ)": 46.3, "r²SCAN-D4": 42.2, "LC-ωPBE-D3(BJ)": 51.5, "ωB97M-V in C-PCM": 55.4}, {"member": "Si(OH)₃–N(SiH₃)₂", "note": "Associative.", "ωB97M-V": 80.5, "PBE0-D3(BJ)": 76.2, "r²SCAN-D4": 71.9, "LC-ωPBE-D3(BJ)": 79.7, "ωB97M-V in C-PCM": 83.3}], "agreement": {"margin": 4.0, "all methods": {"on_each_member's_sign": {"agree": 3, "disagree": 0}, "on_each_pair's_order": {"agree": 3, "disagree": 0}}, "PBE0-D3(BJ) against ωB97M-V": {"on_each_member's_sign": {"agree": 3, "disagree": 0}, "on_each_pair's_order": {"agree": 3, "disagree": 0}, "mean_difference": -1.07, "mean_absolute_difference_as_percent_of_the_mean_size": 11.4, "mean_absolute_difference_in_changes_between_members_as_percent_of_their_mean_size": 24.7}, "r²SCAN-D4 against ωB97M-V": {"on_each_member's_sign": {"agree": 3, "disagree": 0}, "on_each_pair's_order": {"agree": 3, "disagree": 0}, "mean_difference": -4.87, "mean_absolute_difference_as_percent_of_the_mean_size": 14.8, "mean_absolute_difference_in_changes_between_members_as_percent_of_their_mean_size": 26.7}, "LC-ωPBE-D3(BJ) against ωB97M-V": {"on_each_member's_sign": {"agree": 3, "disagree": 0}, "on_each_pair's_order": {"agree": 3, "disagree": 0}, "mean_difference": 2.17, "mean_absolute_difference_as_percent_of_the_mean_size": 6.5, "mean_absolute_difference_in_changes_between_members_as_percent_of_their_mean_size": 17.1}, "ωB97M-V in C-PCM against ωB97M-V": {"on_each_member's_sign": {"agree": 3, "disagree": 0}, "on_each_pair's_order": {"agree": 3, "disagree": 0}, "mean_difference": 0.0333, "mean_absolute_difference_as_percent_of_the_mean_size": 7.0, "mean_absolute_difference_in_changes_between_members_as_percent_of_their_mean_size": 15.0}}}, {"quantity": "the path's highest free energy above the separate reactants at 25 °C, in kJ/mol", "methods_and_checks": ["Each cluster is a free molecule, whose name gives the bond that breaks after a dash, or as atoms 1 and 2 of its SMILES, and one step's rate isn't a film's etch rate. The functionals' values are def2-TZVPD single points by PySCF 2.15.1, in SMD water unless another continuum is named, on B3LYP-D4's structures, which a learned potential proposed, and with B3LYP-D4's vibrations. Any CCSD(T) is Psi4 1.11's DLPNO, with MP2's correction to the basis limit and ωB97M-V's solvation. The separate reactants are the cluster alone, and the etchant with its waters, each at 1 mol/L but for water, which is pure. Every method's barrier is along the path whose top is the lowest found by ωB97M-V, though it may start from a minimum beside that path, and every method's highest free energy is on that same path, which needn't be the lowest by the other methods. These calculations missed their check against measurements. ωB97M-V's barriers are 13 kJ/mol (17%) off on average for molecules in water, and order 49 of 53 clearly different pairs rightly, but its differences are about as far off as the measured ones are large. Against films' etch rates it's 27 kJ/mol (30%) off for Si, Ge and their compounds, and 44 (54%) too low for metals' oxides. It orders only 24 of 35 clear pairs of films rightly, and wrongly makes nitride faster than silica in dilute HF, and Ge slower than Si in H₂O₂."], "members": [{"member": "Si(OH)₃–NH₂", "ωB97M-V": 17.6, "PBE0-D3(BJ)": 17.7, "r²SCAN-D4": 8.1, "LC-ωPBE-D3(BJ)": 18.8, "ωB97M-V in C-PCM": 19.5}, {"member": "Si(OH)₃–NHSiH₃", "ωB97M-V": 52.6, "PBE0-D3(BJ)": 46.3, "r²SCAN-D4": 42.2, "LC-ωPBE-D3(BJ)": 51.5, "ωB97M-V in C-PCM": 55.4}, {"member": "Si(OH)₃–N(SiH₃)₂", "ωB97M-V": 80.5, "PBE0-D3(BJ)": 76.2, "r²SCAN-D4": 71.9, "LC-ωPBE-D3(BJ)": 79.7, "ωB97M-V in C-PCM": 83.3}], "agreement": {"margin": 4.0, "all methods": {"on_each_member's_sign": {"agree": 3, "disagree": 0}, "on_each_pair's_order": {"agree": 3, "disagree": 0}}, "PBE0-D3(BJ) against ωB97M-V": {"on_each_member's_sign": {"agree": 3, "disagree": 0}, "on_each_pair's_order": {"agree": 3, "disagree": 0}, "mean_difference": -3.5, "mean_absolute_difference_as_percent_of_the_mean_size": 7.1, "mean_absolute_difference_in_changes_between_members_as_percent_of_their_mean_size": 10.2}, "r²SCAN-D4 against ωB97M-V": {"on_each_member's_sign": {"agree": 3, "disagree": 0}, "on_each_pair's_order": {"agree": 3, "disagree": 0}, "mean_difference": -9.5, "mean_absolute_difference_as_percent_of_the_mean_size": 18.9, "mean_absolute_difference_in_changes_between_members_as_percent_of_their_mean_size": 2.9}, "LC-ωPBE-D3(BJ) against ωB97M-V": {"on_each_member's_sign": {"agree": 3, "disagree": 0}, "on_each_pair's_order": {"agree": 3, "disagree": 0}, "mean_difference": -0.233, "mean_absolute_difference_as_percent_of_the_mean_size": 2.1, "mean_absolute_difference_in_changes_between_members_as_percent_of_their_mean_size": 3.7}, "ωB97M-V in C-PCM against ωB97M-V": {"on_each_member's_sign": {"agree": 3, "disagree": 0}, "on_each_pair's_order": {"agree": 3, "disagree": 0}, "mean_difference": 2.5, "mean_absolute_difference_as_percent_of_the_mean_size": 5.0, "mean_absolute_difference_in_changes_between_members_as_percent_of_their_mean_size": 1.4}}}, {"quantity": "the free energy of the whole reaction with the neutral reagent, between separate molecules with no explicit water at 25 °C, in kJ/mol", "methods_and_checks": ["Each cluster is a free molecule, whose name gives the bond that breaks after a dash, or as atoms 1 and 2 of its SMILES, and one step's rate isn't a film's etch rate. The functionals' values are def2-TZVPD single points by PySCF 2.15.1, in SMD water unless another continuum is named, on B3LYP-D4's structures, which a learned potential proposed, and with B3LYP-D4's vibrations. Any CCSD(T) is Psi4 1.11's DLPNO, with MP2's correction to the basis limit and ωB97M-V's solvation. The separate reactants are the cluster alone, and the etchant with its waters, each at 1 mol/L but for water, which is pure.", "Against eight measured equilibria, ωB97M-V's net reactions are 28 kJ/mol (109%) too favourable for the four in which HF replaces a borate's OH, and 6 (47%) off on average for the rest."], "members": [{"member": "Si(OH)₃–NH₂", "ωB97M-V": -21.1, "PBE0-D3(BJ)": -17.3, "r²SCAN-D4": -22.6, "LC-ωPBE-D3(BJ)": -17.1, "CCSD(T)": -22.3, "ωB97M-V in C-PCM": -26.8}, {"member": "Si(OH)₃–NHSiH₃", "ωB97M-V": -14.1, "PBE0-D3(BJ)": -10.3, "r²SCAN-D4": -15.8, "LC-ωPBE-D3(BJ)": -9.5, "CCSD(T)": -13.8, "ωB97M-V in C-PCM": -18.3}, {"member": "Si(OH)₃–N(SiH₃)₂", "ωB97M-V": -16.4, "PBE0-D3(BJ)": -12.4, "r²SCAN-D4": -18.4, "LC-ωPBE-D3(BJ)": -10.2, "CCSD(T)": -16.8, "ωB97M-V in C-PCM": -18.8}], "agreement": {"margin": 4.0, "all methods": {"on_each_member's_sign": {"agree": 3, "disagree": 0}, "on_each_pair's_order": {"agree": 2, "disagree": 0, "too_close_to_tell": 1}}, "PBE0-D3(BJ) against ωB97M-V": {"on_each_member's_sign": {"agree": 3, "disagree": 0}, "on_each_pair's_order": {"agree": 2, "disagree": 0, "too_close_to_tell": 1}, "mean_difference": 3.87, "mean_absolute_difference_as_percent_of_the_mean_size": 22.5, "mean_absolute_difference_in_changes_between_members_as_percent_of_their_mean_size": 2.9}, "r²SCAN-D4 against ωB97M-V": {"on_each_member's_sign": {"agree": 3, "disagree": 0}, "on_each_pair's_order": {"agree": 2, "disagree": 0, "too_close_to_tell": 1}, "mean_difference": -1.73, "mean_absolute_difference_as_percent_of_the_mean_size": 10.1, "mean_absolute_difference_in_changes_between_members_as_percent_of_their_mean_size": 7.1}, "LC-ωPBE-D3(BJ) against ωB97M-V": {"on_each_member's_sign": {"agree": 3, "disagree": 0}, "on_each_pair's_order": {"agree": 2, "disagree": 0, "too_close_to_tell": 1}, "mean_difference": 4.93, "mean_absolute_difference_as_percent_of_the_mean_size": 28.7, "mean_absolute_difference_in_changes_between_members_as_percent_of_their_mean_size": 31.4}, "CCSD(T) against ωB97M-V": {"on_each_member's_sign": {"agree": 3, "disagree": 0}, "on_each_pair's_order": {"agree": 2, "disagree": 0, "too_close_to_tell": 1}, "mean_difference": -0.433, "mean_absolute_difference_as_percent_of_the_mean_size": 3.7, "mean_absolute_difference_in_changes_between_members_as_percent_of_their_mean_size": 21.4}, "ωB97M-V in C-PCM against ωB97M-V": {"on_each_member's_sign": {"agree": 3, "disagree": 0}, "on_each_pair's_order": {"agree": 2, "disagree": 0, "too_close_to_tell": 1}, "mean_difference": -4.1, "mean_absolute_difference_as_percent_of_the_mean_size": 23.8, "mean_absolute_difference_in_changes_between_members_as_percent_of_their_mean_size": 47.1}}}]}